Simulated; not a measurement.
{"formula": "La4ScSb5", "space_group": "I4/mmm", "property": "Bader charges", "method": {"name": "r²SCAN+rVV10, with Bader's analysis of the density", "program": "our DFT code", "known_error": "In our tests on over 100 crystals, our DFT code's and VASP's mean charges of an element differed by 0.01 e in the median, and by about 0.3 e at most, in perchlorates, where our DFT code's match a calculation with all the electrons."}, "notes": ["A Bader charge is not an oxidation state: in a salt it's usually smaller, and in an alloy it also counts how the atoms share the space.", "Our own script averages the atoms' charges, and gives any maximum of the density on a bond between two like atoms of a non-metal or metalloid to those atoms.", "Electrons between the atoms, as in an electride, count as an atom's unless the density has a maximum there.", "The values leave out spin–orbit coupling."], "values": {"mean_charges_e": {"La": 1.58, "Sc": 1.63, "Sb": -1.59}, "mean_basin_volumes_Å3": {"La": 24.0, "Sc": 14.3, "Sb": 44.2}}, "structure": {"cell": {"a": 4.555, "c": 31.933}, "sites": [["La", "4e", 0, 0, 0.1979], ["La", "4e", 0, 0, 0.4023], ["Sc", "2a", 0, 0, 0], ["Sb", "2b", 0, 0, 0.5], ["Sb", "4e", 0, 0, 0.0938], ["Sb", "4e", 0, 0, 0.3002]], "relaxed_in": "r²SCAN+rVV10", "starting_structure": "a calculated one from the Alexandria database"}, "ground_state": {"method": "r²SCAN+rVV10", "program": "our DFT code", "energy_above_hull_meV_per_atom": 62, "magnetic_order": "none"}, "run_times": {"this_property": ["Our DFT code, r²SCAN+rVV10 single point with Bader charges (10 atoms, 256 k-points): 43 s on 4 vCPUs (AMD EPYC)."]}}